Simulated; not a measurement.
{"property": "capture of carriers at a defect's level", "host": "wurtzite GaN", "formula": "GaN", "space_group": "P6_3mc", "defect": "Sn on a site of Ga next to an interstitial H", "symbol": "Sn_Ga–H_i", "level": "(+1/0)", "method": "Every value is calculated by DFT, and not measured, in our plane-wave PAW DFT code. Each is under its method's name: the screened hybrid HSE06; DD-r²SCAN, which is r²SCAN with a share of 1/ε∞ = 0.184 of unscreened exact exchange; the middle-range hybrid HISS; or plain r²SCAN, whose gap is too narrow. The cell has 156 sites, on r²SCAN's lattice, with one mean-value k-point and smooth cutoffs centred on 480 eV (HSE06 and HISS) and 510 eV (DD-r²SCAN and r²SCAN). Each charge's start came from a search of many sites, shapes and spins in r²SCAN and HSE06, on an earlier build. HSE06 relaxed those starts. To find two states that a downhill path joins, one charge's structure is then given the other charge and relaxed. Each method relaxed both states at those spins, and followed each along the line through the minima, with closed shells kept unpolarised. Lower electronic states were searched for at both minima's structures, and not at the other points. The points take a looser SCF tolerance than the default, which moved a test's energy by under 0.2 meV. Where the carrier leaves its orbital on the defect, the difference of the two curves is extended as a straight line. Levels have Kumagai and Oba's correction (Phys. Rev. B 89, 195205), and count from that method's own band edges. The ions beyond the cell are added, as a second vibration that a point charge displaces, to the relaxation energies, Huang–Rhys factors, light, barriers and cross-sections. Cross-sections follow Alkauskas, Yan and Van de Walle (Phys. Rev. B 90, 075202), on each method's anharmonic curves. All take HSE06's electron–phonon coupling with the bands within 26 meV of the edge, uncorrected for the cell's charge, and a point charge's Sommerfeld factor at HSE06's harmonic mean mass. That analysis is by our own code. There is no spin–orbit coupling, dispersion term, vibrational entropy or narrowing of the gap by vibrations.", "lab_check": {"result": "This kind missed most of the marks that were set before it was compared with measurements. Only its levels passed. The figures are HSE06's, mostly for Si, Ge and GaN, and no gate oxide or silicon nitride was checked.", "levels": "Passed in HSE06 and DD-r²SCAN, and missed in the other two. 55 of 57 were found, and missed by 0.13 eV on average (10% of the gap), and by up to 0.67. DD-r²SCAN's missed by 0.13, HISS's by 0.18 and r²SCAN's by 0.28. Differences within a host missed by 0.14 eV, which is 90% of their mean size, though those over 0.2 eV had the right sign in 93% of pairs. The only three in oxides (Ga₂O₃ and ZnO) were all about 0.4 eV too shallow (34 to 71% of their depth). HSE06's gaps of GaN and AlN are 8% too narrow, and the other hybrids' 5 to 16% too wide. Oxides' gaps may be further off.", "relaxation_energies": "Missed. 20 were too large by 0.17 eV on average (53% of the measured mean), as an offset and not a factor, and the other hybrids' were larger still. In GaN about 0.07 eV of that comes from how the measured ones are defined. Changes within a host were good to 28%, and those over 0.1 eV had the right sign in 96% of pairs. Ten phonon energies were 37% too low, largely as they leave out the ions beyond the cell.", "light": "Missed. All 16 energies were too low, by 0.45 eV on average (17%; DD-r²SCAN's missed by 12% and HISS's by 11%) and by up to 1.3 in ZnO, though changes over 0.2 eV within a host all had the right sign. Ten widths in GaN were within 11% on average, but their order was unreliable.", "cross_sections": "Missed badly. 30 of 44 got a value. The 16 that release under three times their relaxation energy were off by a median factor of 10, and by up to 10⁵. The other 14 were off by a median factor of about 6,000, and by up to 10¹⁰ or more, nearly all too low, as were all 7 at attractive centres.", "barriers": "Missed. The cross-sections' own had a value for only 11, which missed by 0.02 eV on average, or as much as their size. Of the 16 classical barriers on the curves, 8 were under 0.1 eV, and the rest were 0.12 to 2.3 eV. So a high barrier or a small cross-section here doesn't show that the real capture is slow."}, "known_error": "A random sample, of 69 levels of 25 defects, was repeated in HSE06 in a cell about twice as large, at one k-point. In gaps over 2 eV the levels moved by 0.3% of the gap on average, the relaxation energies by 1.5% of their mean and the barriers by 5% of theirs. In narrower gaps those were 1.3%, 7% and 27%, the last mostly in a few cases. Cross-sections typically moved under twofold, but at worst by over 10⁵ (in Ge). By the later, fuller set of those repeats, about one in nine distances between the minima, and one in seven Huang–Rhys factors, moved by 10% or more. Searching 26 crossings in all coordinates changed their barriers by about 20% of their mean, and lowered 5 by over 0.1 eV. In a small cell, VASP's HSE06 repeated 172 sums of the two relaxation energies to 0.3% of their mean in the wider gaps, and to 0.5% in the narrower. In one more it ended in another electronic state, and was 55% higher. A barrier that rests on an extended curve is rough. Searching 61 defects again, with three times the random moves, found a lower state at 7 of their 183 stable charges (4%).", "definitions": "Q is the mass-weighted distance along the straight line from the higher charge's minimum (x = 0) to the lower's (x = 1). A charge's relaxation energy is its energy at the other's structure above its own minimum. Its phonon energy is from the cell's curvature along Q about that minimum, and its Huang–Rhys factor counts the phonons in its relaxation. A barrier on the curves is the least classical energy at which the two states meet, with the carrier at its band's edge. Tunnelling or a crossing off the line can make a real activation energy far lower, and a repulsive centre's field adds to it. Marcus's is (released − λ)²/4λ, for the mean relaxation energy λ, where the two are within twofold. A capture is inverted if it releases more than the final charge's relaxation energy. Light's energies are vertical ones, between the level and that band's edge. They're given where they lie in the gap and both charges keep the carrier on the defect, and don't show that it glows. A width is at half height, for a Gaussian. It takes one vibration along the line for all those in the cell, and so is narrower than they would give wherever soft and stiff ones both take part. A cross-section is for direct capture by many phonons alone, into one final structure, and is the coefficient over √(3kT/m), with the density-of-states mass. It leaves out capture through excited or hydrogen-like states, other vibrations, Auger capture and light, so a real one can be far larger. The carrier is taken to be in its band, though many oxides trap holes by themselves. A host's atom between the sites, with an empty site beside it, has sometimes just swung aside by about 1 Å, with its bonds whole. A small v is a vacancy.", "notes_with_values_in_HSE06_unless_they_name_another_method": ["Some of these results are doubtful; see the notes after them."], "band_gap_eV": {"HSE06": 3.21, "DD-r²SCAN": 3.69, "HISS": 4.06, "r²SCAN": 2.36}, "level_above_valence_band_eV": {"HSE06": 1.14, "DD-r²SCAN": 1.36, "HISS": 1.47, "r²SCAN": 0.62}, "distance_between_the_minima_u½Å": {"HSE06": 1.96, "DD-r²SCAN": 2.03, "HISS": 2.06, "r²SCAN": 1.89}, "longest_move_of_an_atom_Å": {"HSE06": 0.28, "DD-r²SCAN": 0.28, "HISS": 0.3, "r²SCAN": 0.23}, "part_of_each_relaxation_energy_from_ions_beyond_the_cell_eV": 0.14, "states": [{"charge": 1, "net_spin_μB": 1, "structure_in_HSE06": "One Sn lies on a 4-fold site of Ga, with 4 N at 2.04 to 2.06 Å and 1 H at 2.13 Å. One H lies between the sites, with 4 N at 2.07 to 2.40 Å, 3 Ga at 2.07 to 2.42 Å and 1 Sn at 2.13 Å. Those two atoms are 2.13 Å apart.", "relaxation_energy_eV": {"HSE06": 0.79, "DD-r²SCAN": 0.82, "HISS": 0.93, "r²SCAN": 0.65}, "phonon_energy_meV": {"HSE06": 38, "DD-r²SCAN": 37, "HISS": 39, "r²SCAN": 35}, "Huang_Rhys_factor": {"HSE06": 19.0, "DD-r²SCAN": 20.0, "HISS": 21.0, "r²SCAN": 16.0}}, {"charge": 0, "net_spin_μB": 0, "structure_in_HSE06": "One Sn lies on a 4-fold site of Ga, with 1 H at 1.82 Å and 4 N at 2.07 to 2.10 Å. One H lies between the sites, with 1 Sn at 1.82 Å, 2 Ga at 1.92 to 1.93 Å and 2 N at 2.29 Å. Those two atoms are 1.82 Å apart.", "relaxation_energy_eV": {"HSE06": 1.11, "DD-r²SCAN": 1.18, "HISS": 1.29, "r²SCAN": 0.96}, "phonon_energy_meV": {"HSE06": 49, "DD-r²SCAN": 49, "HISS": 51, "r²SCAN": 47}, "Huang_Rhys_factor": {"HSE06": 21.0, "DD-r²SCAN": 23.0, "HISS": 24.0, "r²SCAN": 19.0}}], "electron_capture": {"reaction": "Sn_Ga–H_i(+1) + e⁻ → Sn_Ga–H_i(0)", "centre": "attractive", "energy_released_eV": {"HSE06": 2.07, "DD-r²SCAN": 2.34, "HISS": 2.58, "r²SCAN": 1.74}, "barrier_rests_on_an_extended_curve_in": "HSE06 and DD-r²SCAN", "Marcus's_barrier_eV": {"HSE06": 0.33, "DD-r²SCAN": 0.45, "HISS": 0.49, "r²SCAN": 0.27}, "emitted_light_eV": {"HSE06": 0.96, "DD-r²SCAN": 1.16, "HISS": 1.3, "r²SCAN": 0.78}, "its_width_at_0_K_eV": {"HSE06": 0.57, "DD-r²SCAN": 0.59, "HISS": 0.62, "r²SCAN": 0.53}, "absorbed_light_that_frees_the_carrier_eV": {"HSE06": 2.86, "DD-r²SCAN": 3.16, "HISS": 3.51}, "doubts_on_the_cross_section": "An attractive centre often captures much faster through its hydrogen-like states.", "direct_multiphonon_cross_section_at_300_K_cm²": {"HSE06": 3.6e-15, "DD-r²SCAN": 6.8e-16, "HISS": 2.8e-16, "r²SCAN": 1.2e-14}, "its_range_among_the_hybrids_in_decades": 1.1, "in_HSE06": {"coupling_eV_per_u½Å": 0.099, "coupling_taken_at": "Sn_Ga–H_i(0)", "Sommerfeld_factor_at_300_K": 7.4, "coefficient_at_300_K_cm³_per_s": 9.3e-08, "cross_section_cm²": {"150 K": 2.1e-15, "450 K": 6.4e-15}, "its_activation_energy_near_300_K_eV": 0.03}}, "hole_capture": {"reaction": "Sn_Ga–H_i(0) + h⁺ → Sn_Ga–H_i(+1)", "centre": "neutral", "energy_released_eV": {"HSE06": 1.14, "DD-r²SCAN": 1.36, "HISS": 1.47, "r²SCAN": 0.62}, "barrier_on_the_curves_eV": {"HSE06": 0.07, "r²SCAN": 0.0}, "Marcus's_barrier_eV": {"HSE06": 0.01, "DD-r²SCAN": 0.03, "HISS": 0.03, "r²SCAN": 0.01}, "emitted_light_eV": {"HSE06": 0.35, "DD-r²SCAN": 0.54, "HISS": 0.55}, "its_width_at_0_K_eV": {"DD-r²SCAN": 0.42}, "absorbed_light_that_frees_the_carrier_eV": {"HSE06": 2.25, "DD-r²SCAN": 2.53, "HISS": 2.76, "r²SCAN": 1.58}, "direct_multiphonon_cross_section_at_300_K_cm²": {"HSE06": 4.1e-16, "DD-r²SCAN": 7.9e-17, "HISS": 9.5e-17, "r²SCAN": 1.5e-15}, "its_range_among_the_hybrids_in_decades": 0.7, "in_HSE06": {"coupling_eV_per_u½Å": 0.011, "coupling_taken_at": "Sn_Ga–H_i(+1)", "Sommerfeld_factor_at_300_K": 1.0, "coefficient_at_300_K_cm³_per_s": 4.1e-09, "cross_section_cm²": {"150 K": 4.8e-16, "450 K": 4e-16}, "its_activation_energy_near_300_K_eV": 0.0}}, "agreement_between_methods": {"the_level_lies": {"in the gap's lower half": "HSE06, DD-r²SCAN, HISS and r²SCAN"}, "the_lower_barrier_on_the_curves_is": {"the hole's": "HSE06, DD-r²SCAN, HISS and r²SCAN"}, "the_electron's_capture_is": {"inverted": "HSE06, DD-r²SCAN, HISS and r²SCAN"}, "the_hole's_capture_is": {"inverted": "HSE06, DD-r²SCAN and HISS", "not inverted": "r²SCAN"}, "range_of_λ_among_the_hybrids_as_percent_of_its_mean": 15}, "atoms_in_HSE06": {"orbital_that_takes_the_carrier": "By Löwdin's projections at x = 0.5 and one k-point, which can make like atoms differ, it has 38% on H1 (mostly s), 6% on N2 (mostly p), 6% on N1 (mostly p), 6% on N4 (mostly p), 6% on N5 (mostly p) and 6% on N6 (mostly p), and 3% on the half of the atoms that is furthest from the defect.", "bonds_and_near_distances_that_change_most_Å_from_+1_to_0": ["Sn1–H1 2.128 → 1.822", "N3–Sn1 2.045 → 2.101", "Ga1–N8 1.925 → 1.974", "Ga2–N9 1.926 → 1.974", "N4–Ga5 1.955 → 1.914", "Ga4–N2 1.966 → 1.930"], "columns": "atom | place at x = 0, in Å from the defect's middle | move to x = 1, in Å | moments at x = 0 and 1, in μB | Bader charges likewise", "nearest_atoms": ["Sn1 | -0.82 -0.47 -0.48 | 0.10 0.06 0.04 | 0.07 0.00 | 2.07 2.08", "H1 | 0.82 0.47 0.48 | -0.08 -0.04 -0.26 | 0.33 0.00 | -0.12 -0.56", "N1 | 0.83 -1.47 -1.17 | 0.01 -0.07 -0.05 | 0.04 0.00 | -1.65 -1.67", "N2 | -0.86 1.45 -1.17 | -0.05 0.04 -0.05 | 0.04 0.00 | -1.65 -1.67", "N3 | -2.50 -1.44 -1.14 | 0.05 0.03 0.02 | 0.00 0.00 | -1.66 -1.67", "N4 | -0.87 -0.50 1.58 | -0.03 -0.02 0.05 | 0.06 0.00 | -1.65 -1.67", "Ga1 | 0.78 2.31 -0.48 | -0.01 -0.08 0.03 | 0.04 0.00 | 1.69 1.70", "Ga2 | 2.39 -0.48 -0.48 | -0.07 0.03 0.03 | 0.04 0.00 | 1.69 1.70", "N5 | 0.75 2.28 1.49 | 0.00 0.03 0.03 | 0.08 0.00 | -1.65 -1.67", "N6 | 2.35 -0.49 1.49 | 0.02 -0.02 0.03 | 0.08 0.00 | -1.66 -1.67", "N7 | 2.36 1.36 -1.13 | 0.04 0.02 -0.03 | 0.05 0.00 | -1.67 -1.68", "Ga3 | 2.35 1.36 2.14 | -0.02 -0.01 -0.02 | 0.01 0.00 | 1.69 1.69", "Ga4 | -0.85 1.38 -3.13 | -0.01 0.01 -0.01 | 0.00 0.00 | 1.70 1.69", "Ga5 | -2.49 -1.44 2.16 | -0.01 0.00 0.01 | 0.01 0.00 | 1.69 1.69", "N8 | 0.75 4.12 -1.11 | 0.00 -0.03 0.01 | 0.00 0.00 | -1.68 -1.68", "N9 | 3.95 -1.41 -1.12 | -0.03 0.01 0.01 | 0.00 0.00 | -1.68 -1.68"]}, "curves_in_HSE06": {"columns": "x | Q in u½Å | the cell's energy in eV above its own minimum, of Sn_Ga–H_i(+1) | of Sn_Ga–H_i(0). Brackets mark a point that the curve leaves out, as one charge's electrons are changing their state there or before it, and a dash one that wasn't obtained.", "points": ["-2.04 | -4.01 | 2.557 | –", "-1.48 | -2.89 | 1.387 | (4.190)", "-0.96 | -1.88 | 0.597 | (3.071)", "-0.46 | -0.91 | 0.141 | 1.923", "0.00 | 0.00 | 0.000 | 0.970", "0.25 | 0.49 | 0.040 | 0.565", "0.50 | 0.98 | 0.162 | 0.260", "0.75 | 1.47 | 0.363 | 0.067", "1.00 | 1.96 | 0.647 | 0.000", "1.36 | 2.68 | 1.216 | 0.154", "1.71 | 3.36 | (1.920) | 0.616", "2.06 | 4.04 | – | 1.416", "2.41 | 4.72 | – | 2.616"]}, "host_crystal": {"primitive_cell_Å": ["3.1839 0.0000 0.0000", "-1.5920 2.7574 0.0000", "0.0000 0.0000 5.1846"], "supercell_matrix": [[3, -1, 1], [-2, -3, 2], [1, -2, -2]], "nearest_image_Å": 12.6, "means_over_directions_in_r²SCAN": {"optical_permittivity": 5.43, "static_permittivity": 9.95, "mean_longitudinal_optical_phonon_meV": 91}, "masses_of_one_band_and_valley_in_HSE06": {"electron": {"density_of_states": 0.2, "harmonic_mean": 0.2}, "hole": {"density_of_states": 1.4, "harmonic_mean": 0.51}}}, "notes_on_the_results": {"notes_with_values_in_HSE06_unless_they_name_another_method": ["This Sn_Ga–H_i(+1) lies 0.49 eV above the lowest that was found at that charge, and so is metastable. The level between the two charges' lowest states is at 1.63 eV from the valence band's edge.", "Sn_Ga–H_i(+1) is never the lowest charge (a negative U), by at least 0.47 eV: +2 and 0 are equal at 2.10 eV from the valence band's edge."]}, "run_times": ["HSE06 relaxation and search for lower electronic states in our DFT code, 4 runs (157 atoms): 22 to 32 s each on one H100.", "HSE06 in our DFT code: both charges' relaxations, the points of both curves, and the searches for lower electronic states (157 atoms): 148 s on one H100.", "HSE06 relaxation of the perfect supercell, and band edges in the primitive cell, in our DFT code (156 atoms): 19 s on one H200.", "HSE06 electron–phonon couplings with the band edges in our DFT code (157 atoms): 122 s on one H100.", "DD-r²SCAN in our DFT code: both charges' relaxations, the points of both curves, and the searches for lower electronic states (157 atoms): 184 s on one H100.", "DD-r²SCAN relaxation of the perfect supercell, and band edges in the primitive cell, in our DFT code (156 atoms): 17 s on one H200.", "HISS in our DFT code: both charges' relaxations, the points of both curves, and the searches for lower electronic states (157 atoms): 202 s on one H100.", "HISS relaxation of the perfect supercell, and band edges in the primitive cell, in our DFT code (156 atoms): 28 s on one H200.", "r²SCAN in our DFT code: both charges' relaxations, the points of both curves, and the searches for lower electronic states (157 atoms): 716 s on 32 vCPUs (AMD EPYC 9755).", "r²SCAN relaxation of the perfect supercell, and band edges in the primitive cell, in our DFT code (156 atoms): 12 s on one H200."]}